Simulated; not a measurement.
{"formula": "C20H32CoN6O12", "space_group": "P-1", "property": "Bader charges", "method": {"name": "r²SCAN+rVV10, with Bader's analysis of the density", "program": "our DFT code", "known_error": "In our tests on over 100 crystals, our DFT code's and VASP's mean charges of an element differed by 0.01 e in the median, and by about 0.3 e at most, in perchlorates, where our DFT code's match a calculation with all the electrons."}, "notes": ["Sites are numbered by element in the order of the structure's list, and are given only where an element's atoms differ by 0.05 e or more.", "A Bader charge is not an oxidation state: in a salt it's usually smaller, and in an alloy it also counts how the atoms share the space.", "Our own script averages the atoms' charges, and gives any maximum of the density on a bond between two like atoms of a non-metal or metalloid to those atoms.", "The remaining notes are on the crystal's structure and ground state.", "Without a U, the gap in r²SCAN+rVV10 of a compound with moments on an open d shell can be several times too narrow.", "r²SCAN+rVV10 can choose the wrong magnetic order, or give one to a crystal that really has none."], "caution": "The crystal's structure or ground state is in some doubt; see the notes after the results.", "structure": {"cell": {"a": 7.616, "b": 8.455, "c": 10.689, "alpha": 93.43, "beta": 100.83, "gamma": 109.43}, "sites": [["N", "2i", 0.1253, 0.823, 0.9748], ["N", "2i", 0.2938, 0.9115, 0.6507], ["N", "2i", 0.3702, 0.4441, 0.6136], ["H", "2i", 0.0148, 0.5606, 0.1993], ["H", "2i", -0.0148, 0.1307, 0.7807], ["H", "2i", 0.0795, 0.3955, 0.6039], ["H", "2i", 0.1527, 0.0572, 0.8007], ["H", "2i", 0.152, 0.4268, 0.457], ["H", "2i", 0.1816, 0.8496, 0.4129], ["H", "2i", 0.2131, 0.6031, 0.5769], ["H", "2i", 0.243, 0.1952, 0.5244], ["H", "2i", 0.3154, 0.4671, 0.9008], ["H", "2i", 0.2855, 0.5652, 0.2681], ["H", "2i", 0.3222, 0.9299, 0.3292], ["H", "2i", 0.3869, 0.9518, 0.0958], ["H", "2i", 0.4008, 0.2239, 0.6768], ["H", "2i", 0.4942, 0.2802, 0.5397], ["H", "2i", 0.5262, 0.7334, 0.0493], ["H", "2i", 0.4933, 0.6836, 0.7107], ["Co", "1a", 0, 0, 0], ["C", "2i", -0.0136, 0.316, 0.108], ["C", "2i", 0.0784, 0.5532, 0.8639], ["C", "2i", 0.1936, 0.4697, 0.56], ["C", "2i", 0.1792, 0.3122, 0.1639], ["C", "2i", 0.2641, 0.569, 0.9208], ["C", "2i", 0.3033, 0.8376, 0.0298], ["C", "2i", 0.3154, 0.4507, 0.2492], ["C", "2i", 0.3795, 0.7142, 1.0042], ["C", "2i", 0.3776, 0.276, 0.5866], ["C", "2i", 0.4866, 0.4362, 0.3074], ["O", "2i", 0.0965, 0.1275, 0.8442], ["O", "2i", 0.1332, 0.8677, 0.5755], ["O", "2i", 0.2115, 0.1798, 0.1312], ["O", "2i", 0.1984, 0.8423, 0.3244], ["O", "2i", 0.3139, 0.9641, 0.7664], ["O", "2i", 0.4347, 0.9027, 0.6101]], "relaxed_in": "r²SCAN+rVV10", "starting_structure": "a measured one from the Crystallography Open Database"}, "values": {"mean_charges_e": {"N": -0.58, "H": 0.22, "Co": 1.42, "C": 0.3, "O": -0.91}, "charges_of_unlike_sites_e": {"N1": -1.32, "N2": 0.87, "N3": -1.3, "H1": 0.1, "H2": 0.64, "H3": 0.05, "H4": 0.63, "H5": 0.06, "H6": 0.62, "H7": 0.06, "H8": 0.08, "H9": 0.08, "H10": 0.07, "H11": 0.62, "H12": 0.13, "H13": 0.06, "H14": 0.08, "H15": 0.09, "H16": 0.14, "C1": 0.51, "C2": -0.02, "C3": 0.34, "C4": 0.85, "C5": -0.03, "C6": 0.55, "C7": -0.03, "C8": -0.02, "C9": 0.3, "C10": 0.53, "O1": -1.26, "O2": -0.58, "O3": -1.21, "O4": -1.25, "O5": -0.58, "O6": -0.58}, "mean_basin_volumes_Å3": {"N": 9.6, "H": 5.0, "Co": 9.2, "C": 9.9, "O": 16.9}}, "ground_state": {"method": "r²SCAN+rVV10", "program": "our DFT code", "energy_above_hull_meV_per_atom": 281, "magnetic_order": "ferromagnetic", "kind_of_order_is_decided_in_this_method": false}, "notes_on_the_results": {"notes": ["The remaining notes are on the crystal's structure and ground state.", "Its volume ends 7% smaller than in the measured structure from which it began. The calculation leaves out thermal and zero-point expansion.", "The magnetic order is undecided, since the lowest states are too close to rank with confidence. The spins lie 7.6 Å or more apart and hardly couple, so they would be paramagnetic at all but the lowest temperatures.", "With one of its ions in another spin state, the crystal lies lower than in the state to which the values belong."]}, "run_times": {"this_property": ["Our DFT code, r²SCAN+rVV10 single point with Bader charges (71 atoms, 75 k-points, spin-polarised): 2.2 min on 16 vCPUs (AMD EPYC)."]}}